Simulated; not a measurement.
{"series": "CCCC(C)O* → CCCCC* + O*, on the clean faces of conductors", "what_changes": "the face", "about": "These values are gathered from the members' own records, and the series may have further members that aren't given here. A pair of members is compared in the methods that have both. The methods disagree on it if two put it in opposite orders, each by more than any stated margin, and it's otherwise too close to tell if one is within that margin. Signs are counted likewise. A percentage is null where the mean size is within the margin. Agreement between methods doesn't show that they're right.", "quantities": [{"quantity": "the reaction's energy, in eV", "methods_and_checks": ["Plane-wave PAW DFT. rev-vdW-DF2 made the structures and vibrations, from starts that learned potentials proposed, and r²SCAN+rVV10, optB88-vdW and RPBE are single points on those structures. optB88-vdW is close kin to rev-vdW-DF2, so their agreement shows little, and RPBE has no dispersion, so it binds large fragments too weakly. A star marks what is adsorbed. Each fragment is alone in its cell on a clean face, where a film that grows is crowded and rough. Energies are electronic, with no zero-point energy unless they say so. Against 9 binding energies of H, O and small molecules on Ru, Rh and Ir, derived from measurements, the mean absolute error was 0.33 eV (29% of the mean size) in rev-vdW-DF2, 0.49 (43%) in r²SCAN+rVV10, 0.33 (29%) in optB88-vdW and 0.29 (25%) in RPBE. In rev-vdW-DF2, all of them were too strong. RPBE's error is mostly that of NH₃ and two alkanes, which it binds too weakly or not at all. In rev-vdW-DF2, 7 differences between them of over 0.2 eV (0.61 on average) were 25% off, and 100% had the right sign. So rev-vdW-DF2 missed our pass mark (0.2 eV and 25%, with differences under 50% off and 85% right in sign). Trends between faces are barely tested. No measured case had a halogen, a precursor or a large ligand, or was on Mo or a compound. No measured case had B, Si, P, a bare cluster or a C–C scission, and the error in an energy of formation grows with each atom."], "members": [{"member": "η₂-CuAl(001)", "note": "CCCC(C)O* moves an atom of the slab by 0.96 Å, so it doesn't simply lie on the face as that was cut.", "rev-vdW-DF2": -0.74, "r²SCAN+rVV10": -0.49, "optB88-vdW": -0.97, "RPBE": -0.92}, {"member": "θ-CuAl₂(001)", "note": "CCCC(C)O* moves an atom of the slab by 0.77 Å, so it doesn't simply lie on the face as that was cut. CCCCC* moves distant atoms of the slab by up to 0.49 Å, so its energy may include a change of the face itself.", "rev-vdW-DF2": -1.38, "r²SCAN+rVV10": -1.53, "optB88-vdW": -1.44, "RPBE": -1.39}, {"member": "θ-CuAl₂(101)", "note": "CCCCC* moves an atom of the slab by 0.76 Å, so it doesn't simply lie on the face as that was cut.", "rev-vdW-DF2": -0.94, "r²SCAN+rVV10": -0.97, "optB88-vdW": -1.11, "RPBE": -0.91}], "agreement": {"margin": 0.05, "all methods but RPBE": {"on_each_member's_sign": {"agree": 3, "disagree": 0}, "on_each_pair's_order": {"agree": 3, "disagree": 0}}, "all methods": {"on_each_member's_sign": {"agree": 3, "disagree": 0}, "on_each_pair's_order": {"agree": 2, "disagree": 0, "too_close_to_tell": 1}}, "r²SCAN+rVV10 against rev-vdW-DF2": {"on_each_member's_sign": {"agree": 3, "disagree": 0}, "on_each_pair's_order": {"agree": 3, "disagree": 0}, "mean_difference": 0.0233, "mean_absolute_difference_as_percent_of_the_mean_size": 14.1, "mean_absolute_difference_in_changes_between_members_as_percent_of_their_mean_size": 62.5}, "optB88-vdW against rev-vdW-DF2": {"on_each_member's_sign": {"agree": 3, "disagree": 0}, "on_each_pair's_order": {"agree": 3, "disagree": 0}, "mean_difference": -0.153, "mean_absolute_difference_as_percent_of_the_mean_size": 15.0, "mean_absolute_difference_in_changes_between_members_as_percent_of_their_mean_size": 26.6}, "RPBE against rev-vdW-DF2": {"on_each_member's_sign": {"agree": 3, "disagree": 0}, "on_each_pair's_order": {"agree": 2, "disagree": 0, "too_close_to_tell": 1}, "mean_difference": -0.0533, "mean_absolute_difference_as_percent_of_the_mean_size": 7.2, "mean_absolute_difference_in_changes_between_members_as_percent_of_their_mean_size": 32.8}}}, {"quantity": "the barrier, as the rise from the reactants to the highest of them, the top and the products, in eV", "methods_and_checks": ["Plane-wave PAW DFT. rev-vdW-DF2 made the structures and vibrations, from starts that learned potentials proposed, and r²SCAN+rVV10, optB88-vdW and RPBE are single points on those structures. optB88-vdW is close kin to rev-vdW-DF2, so their agreement shows little, and RPBE has no dispersion, so it binds large fragments too weakly. A star marks what is adsorbed. Each fragment is alone in its cell on a clean face, where a film that grows is crowded and rough. Energies are electronic, with no zero-point energy unless they say so. Against 15 barriers of small molecules on Ru, Rh, Ir and NiAl, derived from measurements (three are those of functionals that match molecular beams, one of them RPBE), the mean absolute error was 0.41 eV (46% of the mean size) in rev-vdW-DF2, 0.50 (55%) in r²SCAN+rVV10, 0.35 (39%) in optB88-vdW and 0.16 (18%) in RPBE. On average rev-vdW-DF2 put the 7 from the gas 0.56 eV (77%) too low, the 5 splittings on the surface 0.29 eV (31%) too low and the 3 recombinations 0.28 eV (22%) too high. In rev-vdW-DF2, 29 differences between them of over 0.2 eV (0.87 on average) were 58% off, and 86% had the right sign. So rev-vdW-DF2 missed our pass mark (0.2 eV and 25%, with differences under 50% off and 85% right in sign). RPBE met it. Trends between faces are barely tested. No measured case had a halogen, a precursor or a large ligand, or was on Mo or a silicide. No measured case had B, Si, P, a bare cluster or a C–C scission, and the error in an energy of formation grows with each atom."], "members": [{"member": "η₂-CuAl(001)", "note": "CCCC(C)O* moves an atom of the slab by 0.96 Å, so it doesn't simply lie on the face as that was cut. The top moves an atom of the slab by 1.28 Å, so it doesn't simply lie on the face as that was cut.", "rev-vdW-DF2": 1.18, "r²SCAN+rVV10": 1.2, "optB88-vdW": 1.16, "RPBE": 1.33}, {"member": "θ-CuAl₂(001)", "note": "CCCC(C)O* moves an atom of the slab by 0.77 Å, so it doesn't simply lie on the face as that was cut. CCCCC* moves distant atoms of the slab by up to 0.49 Å, so its energy may include a change of the face itself. The top moves an atom of the slab by 1.07 Å, so it doesn't simply lie on the face as that was cut.", "rev-vdW-DF2": 0.68, "r²SCAN+rVV10": 0.76, "optB88-vdW": 0.6, "RPBE": 0.77}, {"member": "θ-CuAl₂(101)", "note": "CCCCC* moves an atom of the slab by 0.76 Å, so it doesn't simply lie on the face as that was cut. The top moves an atom of the slab by 0.82 Å, so it doesn't simply lie on the face as that was cut.", "rev-vdW-DF2": 0.88, "r²SCAN+rVV10": 0.89, "optB88-vdW": 0.78, "RPBE": 0.96}], "agreement": {"margin": 0.05, "all methods but RPBE": {"on_each_member's_sign": {"agree": 3, "disagree": 0}, "on_each_pair's_order": {"agree": 3, "disagree": 0}}, "all methods": {"on_each_member's_sign": {"agree": 3, "disagree": 0}, "on_each_pair's_order": {"agree": 3, "disagree": 0}}, "r²SCAN+rVV10 against rev-vdW-DF2": {"on_each_member's_sign": {"agree": 3, "disagree": 0}, "on_each_pair's_order": {"agree": 3, "disagree": 0}, "mean_difference": 0.0367, "mean_absolute_difference_as_percent_of_the_mean_size": 4.0, "mean_absolute_difference_in_changes_between_members_as_percent_of_their_mean_size": 14.0}, "optB88-vdW against rev-vdW-DF2": {"on_each_member's_sign": {"agree": 3, "disagree": 0}, "on_each_pair's_order": {"agree": 3, "disagree": 0}, "mean_difference": -0.0667, "mean_absolute_difference_as_percent_of_the_mean_size": 7.3, "mean_absolute_difference_in_changes_between_members_as_percent_of_their_mean_size": 16.0}, "RPBE against rev-vdW-DF2": {"on_each_member's_sign": {"agree": 3, "disagree": 0}, "on_each_pair's_order": {"agree": 3, "disagree": 0}, "mean_difference": 0.107, "mean_absolute_difference_as_percent_of_the_mean_size": 11.7, "mean_absolute_difference_in_changes_between_members_as_percent_of_their_mean_size": 14.0}}}]}